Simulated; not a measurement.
{"formula": "InS", "space_group": "Immm", "property": "electric field gradients and quadrupole couplings", "method": {"name": "r²SCAN+rVV10", "program": "dft", "known_error": "In our tests on 74 crystals, 83 quadrupole couplings of various elements lay typically 10% from the measured ones, and within 25% four times in five, though small ones can be far off."}, "notes": ["The gradients are for atoms at rest. Vzz is the tensor's principal value of largest size. A coupling is the size of eQVzz/h, for the isotope's tabulated quadrupole moment Q (Stone, IAEA, INDC(NDS)-0833, 2021).", "Spin–orbit coupling is left out, which can move the gradients at and beside In. In our tests it moved some heavy elements' by next to nothing, and Bi's in Bi₂Se₃ by over half.", "The remaining notes are on the crystal's structure and ground state.", "The gap in r²SCAN+rVV10 is typically 20 to 30% too narrow, by our tests."], "caution": "Some of these results are doubtful; see the notes after them.", "values": {"sites": {"In": {"Vzz_1e21_V_per_m2": -16.9, "asymmetry": 0.85, "Vzz_axis": "along c (towards a neighbouring In)", "isotope": "115In", "quadrupole_coupling_size_MHz": 315, "highest_NQR_line_MHz": 49.3}, "S": {"Vzz_1e21_V_per_m2": -3.32, "asymmetry": 0.41, "isotope": "33S", "quadrupole_coupling_size_MHz": 5.57, "highest_NQR_line_MHz": 2.87}}}, "structure": {"cell": {"a": 3.902, "b": 5.578, "c": 9.54}, "sites": [["In", "4i", 0, 0, 0.1451], ["S", "4j", 0.5, 0, 0.312]], "relaxed_in": "r²SCAN+rVV10", "starting_structure": "a calculated one from the Alexandria database"}, "ground_state": {"method": "r²SCAN+rVV10", "program": "dft", "energy_above_hull_meV_per_atom": 21, "magnetic_order": "none"}, "notes_on_the_results": {"notes": ["By Löwdin's projections, In's p orbital along the axis of Vzz holds 0.67 electrons, and the two across it 0.45 each on average. These counts move charge from anions to cations, so they compare only between sites with like neighbours, and to about 0.03 electron. In our tests such counts followed large changes of a gradient, but not always those of about 10%.", "Where the asymmetry is near 1, Vzz's sign and axis say little.", "The remaining notes are on the crystal's structure and ground state.", "The crystal's relaxation began in space group C2/m with 4 atoms in the primitive cell, and ended within 0.03 Å of the higher symmetry of space group Immm.", "The crystal's strongest bonds, judged by their lengths, formed layers before its relaxation, and now form a three-dimensional network.", "The crystal lies 21 meV per atom above another structure of this formula, a measured one (COD 1540925) in space group Pnnm."]}, "run_times": {"this_property": ["r²SCAN+rVV10 single point with electric field gradients (4 atoms, 384 k-points): 9 s on 4 vCPUs (AMD EPYC).", "r²SCAN+rVV10 single point (4 atoms, 384 k-points): 13 s on 4 vCPUs (AMD EPYC).", "Together these used 88 vCPU-seconds."]}}